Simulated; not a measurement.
{"formula": "Yb2AlSi2", "space_group": "P4/mbm", "property": "shifts of the vibrations at Γ with pressure", "method": {"name": "harmonic modes at Γ, from force constants by perturbation theory in r²SCAN, in cells with 2% less and more volume, with the shape and atoms relaxed", "program": "The DFT code, with our own scripts for the modes and their slopes", "known_error": "In our only test on a metal, Sb, the slope was nearly twice the measured one, while in 14 insulators without moments, half of 62 measured slopes, all under 10 cm⁻¹ per GPa, were met within 0.4."}, "notes": ["A Grüneisen parameter is −d ln ν/d ln V, and a slope is that times the frequency over the bulk modulus, both at zero pressure and 0 K.", "In our tests, two codes' Grüneisen parameters differed by up to 0.15 for lines above 170 cm⁻¹, and mostly by up to 0.4 for those from 90 to 150, and none under 90 was compared. For a line near 90 cm⁻¹ that pressure softens fast, they were −5.9 and −4.4.", "In our tests on 20 non-magnetic metals in r²SCAN, 1.5 times the k-points along each axis changed the highest line's Grüneisen parameter by 3% or less in 18, and by 10 and 14% in the other two.", "The k-points can move a metal's low modes far: in our tests a denser mesh raised one by half in one metal, and made a large imaginary one real in another.", "The values leave out spin–orbit coupling.", "The remaining notes are on the crystal's structure and ground state.", "r²SCAN binds trivalent Yb too weakly, by about 0.6 eV for each Yb atom beyond its usual error, and divalent YbCl₂ by 0.4, in our tests against measurement. It also puts Yb's filled 4f levels too high, which narrows the gap of a compound of divalent Yb or closes it."], "caution": "Some of these results are doubtful; see the notes after them.", "values": {"highest_mode_slope_cm-1_per_GPa": 5.8, "highest_mode_gruneisen_parameter": 1.09, "least_gruneisen_parameter_of_modes_from_50_cm-1": 1.09, "modes": [{"frequency_cm-1": 64, "symmetry": "B1g", "allowed_in": "Raman", "gruneisen_parameter": 1.2, "slope_cm-1_per_GPa": 1.0, "kinetic_energy_and_motion": "Yb 100%"}, {"frequency_cm-1": 90, "symmetry": "A2g", "allowed_in": "neither Raman nor infrared", "gruneisen_parameter": 1.3, "slope_cm-1_per_GPa": 1.6, "kinetic_energy_and_motion": "Yb 98%"}, {"frequency_cm-1": 103, "symmetry": "Eg", "allowed_in": "Raman", "gruneisen_parameter": 1.8, "slope_cm-1_per_GPa": 2.4, "kinetic_energy_and_motion": "Yb 98%"}, {"frequency_cm-1": 105, "symmetry": "Eu", "allowed_in": "infrared", "gruneisen_parameter": 1.4, "slope_cm-1_per_GPa": 1.9, "kinetic_energy_and_motion": "Yb 95%"}, {"frequency_cm-1": 112, "symmetry": "A1g", "allowed_in": "Raman", "gruneisen_parameter": 1.3, "slope_cm-1_per_GPa": 2.0, "kinetic_energy_and_motion": "Yb 99%"}, {"frequency_cm-1": 113, "symmetry": "B1u", "allowed_in": "neither Raman nor infrared", "gruneisen_parameter": 1.8, "slope_cm-1_per_GPa": 2.7, "kinetic_energy_and_motion": "Yb 99%"}, {"frequency_cm-1": 131, "symmetry": "B2g", "allowed_in": "Raman", "gruneisen_parameter": 1.3, "slope_cm-1_per_GPa": 2.3, "kinetic_energy_and_motion": "Yb 100%"}, {"frequency_cm-1": 160, "symmetry": "A1u", "allowed_in": "neither Raman nor infrared", "gruneisen_parameter": 1.8, "slope_cm-1_per_GPa": 3.8, "kinetic_energy_and_motion": "Al 100%"}, {"frequency_cm-1": 160, "symmetry": "A2u", "allowed_in": "infrared", "gruneisen_parameter": 1.8, "slope_cm-1_per_GPa": 3.8, "kinetic_energy_and_motion": "Al 94%"}, {"frequency_cm-1": 179, "symmetry": "Eu", "allowed_in": "infrared", "gruneisen_parameter": 1.35, "slope_cm-1_per_GPa": 3.2, "kinetic_energy_and_motion": "Si 43%, Al 38%, Yb 18%"}, {"frequency_cm-1": 206, "symmetry": "Eu", "allowed_in": "infrared", "gruneisen_parameter": 1.51, "slope_cm-1_per_GPa": 4.1, "kinetic_energy_and_motion": "Al 60%, Si 37%"}, {"frequency_cm-1": 251, "symmetry": "A2g", "allowed_in": "neither Raman nor infrared", "gruneisen_parameter": 1.62, "slope_cm-1_per_GPa": 5.4, "kinetic_energy_and_motion": "Si 98%; turns Si₂ groups"}, {"frequency_cm-1": 254, "symmetry": "Eu", "allowed_in": "infrared", "gruneisen_parameter": 2.28, "slope_cm-1_per_GPa": 7.7, "kinetic_energy_and_motion": "Si 61%, Al 38%; shifts Si₂ groups"}, {"frequency_cm-1": 259, "symmetry": "Eg", "allowed_in": "Raman", "gruneisen_parameter": 1.55, "slope_cm-1_per_GPa": 5.3, "kinetic_energy_and_motion": "Si 98%; turns Si₂ groups"}, {"frequency_cm-1": 260, "symmetry": "B1u", "allowed_in": "neither Raman nor infrared", "gruneisen_parameter": 1.53, "slope_cm-1_per_GPa": 5.3, "kinetic_energy_and_motion": "Si 99%; shifts Si₂ groups"}, {"frequency_cm-1": 264, "symmetry": "B1g", "allowed_in": "Raman", "gruneisen_parameter": 1.35, "slope_cm-1_per_GPa": 4.7, "kinetic_energy_and_motion": "Si 100%; turns Si₂ groups"}, {"frequency_cm-1": 272, "symmetry": "A2u", "allowed_in": "infrared", "gruneisen_parameter": 1.59, "slope_cm-1_per_GPa": 5.7, "kinetic_energy_and_motion": "Si 86%; shifts Si₂ groups"}, {"frequency_cm-1": 273, "symmetry": "Eu", "allowed_in": "infrared", "gruneisen_parameter": 2.34, "slope_cm-1_per_GPa": 8.4, "kinetic_energy_and_motion": "Al 56%, Si 42%"}, {"frequency_cm-1": 395, "symmetry": "A1g", "allowed_in": "Raman", "gruneisen_parameter": 1.19, "slope_cm-1_per_GPa": 6.2, "kinetic_energy_and_motion": "Si 99%; stretches Si–Si"}, {"frequency_cm-1": 405, "symmetry": "B2g", "allowed_in": "Raman", "gruneisen_parameter": 1.09, "slope_cm-1_per_GPa": 5.8, "kinetic_energy_and_motion": "Si 100%; stretches Si–Si"}], "bulk_modulus_GPa": 76, "percent_change_of_axes_for_1_percent_of_volume": {"a": 0.34, "c": 0.31}}, "structure": {"cell": {"a": 6.786, "c": 4.332}, "sites": [["Yb", "4g", 0.1756, 0.6756, 0], ["Al", "2b", 0, 0, 0.5], ["Si", "4h", 0.3766, 0.8766, 0.5]], "relaxed_in": "r²SCAN", "starting_structure": "a measured one from the Crystallography Open Database"}, "ground_state": {"method": "r²SCAN", "program": "dft", "energy_above_hull_meV_per_atom": 0, "magnetic_order": "none"}, "notes_on_the_results": {"notes": ["If it's really a metal, free electrons largely hide the infrared lines.", "A separate calculation of its harmonic spectrum, by frozen waves, found no imaginary mode at its own wavevectors.", "The remaining notes are on the crystal's structure and ground state.", "Learned potentials relaxed some other structures of this formula and put them higher, and DFT didn't calculate them, so one may still be lower.", "Spin–orbit coupling takes the ground state's density of states at the Fermi level from 0.92 to 2.98 per eV per atom. So large a change may come from a sharp peak, and is then unreliable."]}, "run_times": {"this_property": ["r²SCAN relaxation in a fixed cell, 5 runs (10 atoms, 432 k-points): from 7 s (1 step) to 25 s (3 steps) on 16 vCPUs (Intel Xeon), summing to 58 s.", "r²SCAN DFPT Γ-point phonons with their ground state, 3 runs (10 atoms, 432 k-points): 13 to 14 min each on 16 vCPUs (Intel Xeon), summing to 41 min.", "Together these used 11 vCPU-hours."]}}